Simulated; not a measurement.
{"formula": "Zr2TiAuN", "space_group": "P4/mmm", "property": "relaxed structure and formation energy", "method": {"name": "r²SCAN", "program": "our DFT code", "known_error": "On compounds other than oxides and halides in our tests, it missed measured formation enthalpies by 0.06 eV per atom and volumes by 1.6% on average. Its competing phases and elements may have used any of our builds. Put on one zero, their energies agreed within 0.13 meV per atom in nine of ten, but about one magnetic run in fifty ended in another state."}, "notes": ["A learned potential took the relaxation's first steps, and DFT finished it. No distortion of lower symmetry was looked for, except any that an order of spins or orbitals brings, so the crystal may be unstable against one.", "The values with spin–orbit coupling rest on a further run, with no atom moved and the spins started along c. All the others leave it out. In our tests on six compounds, our DFT code and VASP differed by 0.01 eV per atom on average in the coupling's effect on the formation energy.", "The hull is built from a list of measured and predicted phases of these elements, in the same method. Most of those were relaxed by a learned potential and then loosely by DFT, which in a few left the potential's cell as it was.", "In our tests the cohesive energies of 22 transition metals missed by 0.4 eV per atom on average, and a compound carries its elements' errors in proportion.", "The states at the Fermi level are averaged over about 0.1 eV.", "Our list of phases has no other structure of this formula, so none was compared.", "r²SCAN can give a metal moments that are too large, or that the real one lacks, and can choose the wrong order."], "structure": {"cell": {"a": 4.478, "c": 4.094}, "sites": [["Zr", "2e", 0, 0.5, 0.5], ["Ti", "1a", 0, 0, 0], ["Au", "1c", 0.5, 0.5, 0], ["N", "1b", 0, 0, 0.5]], "relaxed_in": "r²SCAN", "before_relaxation": {"source": "a calculated one from the Alexandria database", "space_group": "P4/mmm", "cell": {"a": 4.503, "c": 4.12}, "sites": [["Zr", "2e", 0, 0.5, 0.5], ["Ti", "1a", 0, 0, 0], ["Au", "1c", 0.5, 0.5, 0], ["N", "1b", 0, 0, 0.5]]}}, "values": {"formation_energy_eV_per_atom": -1.112, "energy_above_hull_meV_per_atom": 35, "cohesive_energy_eV_per_atom": 5.97, "band_gap_eV": 0.0, "states_at_fermi_level_per_eV_per_atom": 0.44, "unenhanced_sommerfeld_coefficient_mJ_per_K2_per_mol_of_atoms": 1.04, "density_g_per_cm3": 8.93, "volume_Å3_per_atom": 16.42, "magnetic_order": "antiferromagnetic", "kind_of_order_is_decided_in_this_method": true, "net_moment_μB_per_formula_unit": 0.0, "formation_energy_with_spin_orbit_eV_per_atom": -1.131, "band_gap_with_spin_orbit_eV": 0.0, "states_at_fermi_level_with_spin_orbit_per_eV_per_atom": 0.45, "dimensions_of_bonding": 3, "is_polar": false, "nearest_neighbours_Å": {"Ti–N": 2.05, "Zr–N": 2.24, "Zr–Au": 3.03}, "neighbours": {"Zr": "2 N at 2.24 Å (180° apart), 4 Ti at 3.03 Å, 4 Au at 3.03 Å and 4 Zr at 3.17 Å", "Ti": "2 N at 2.05 Å (180° apart), 8 Zr at 3.03 Å and 4 Au at 3.17 Å", "Au": "8 Zr at 3.03 Å and 4 Ti at 3.17 Å [cuboctahedron]", "N": "2 Ti at 2.05 Å and 4 Zr at 2.24 Å [NTi₂Zr₄ octahedron]"}, "lowest_mixture_of_other_formulas": [{"formula": "Zr3AuN", "space_group": "Cmcm", "share_of_atoms": 0.667, "formation_energy_eV_per_atom": -1.151, "structure_is_from": "Alexandria"}, {"formula": "Ti3AuN", "space_group": "Pm-3m", "share_of_atoms": 0.333, "formation_energy_eV_per_atom": -1.138, "structure_is_from": "Alexandria"}], "energy_above_that_mixture_meV_per_atom": 35}, "notes_on_the_results": {"notes": ["The formation energy is relative to ω-Zr (lower in r²SCAN than its usual form), ω-Ti (lower in r²SCAN than its usual form), fcc Au and N₂ molecules."]}, "run_times": {"relaxation_and_ground_state": ["The learned potential PET-MAD, first guess at the structure, which DFT may not use (5 atoms): 10 s on 4 vCPUs (AMD EPYC).", "Our DFT code, r²SCAN single point, 11 runs: from 4 s (5 atoms, 588 k-points, light settings) to 18 s (10 atoms, 300 k-points, spin-polarised, light settings) on 4 vCPUs (AMD EPYC), summing to 2.0 min.", "Our DFT code, r²SCAN single point, 4 runs (spin-polarised): from 9 s (10 atoms, 320 k-points, light settings) to 30 s (20 atoms, 216 k-points, light settings) on 16 vCPUs (AMD EPYC), summing to 68 s.", "Our DFT code, r²SCAN relaxation (5 atoms, 432 k-points, spin-polarised, 4 steps): 18 s on 4 vCPUs (AMD EPYC).", "Our DFT code, r²SCAN relaxation (10 atoms, 512 k-points, spin-polarised, 4 steps): 23 s on 16 vCPUs (AMD EPYC).", "Our DFT code, r²SCAN single point with band energies (10 atoms, 512 k-points, bands at 244 k-points, spin-polarised): 30 s on 16 vCPUs (AMD EPYC).", "Our DFT code, r²SCAN single point with density of states (10 atoms, 120 k-points, 960-point k-mesh for the density of states, spin-polarised): 20 s on 16 vCPUs (AMD EPYC).", "Our DFT code, r²SCAN+SOC single point with density of states (10 atoms, 120 k-points, 960-point k-mesh for the density of states): 36 s on 16 vCPUs (AMD EPYC).", "Together these used 57 vCPU-minutes."]}}